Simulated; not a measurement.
{"formula": "FeNiRuAl", "space_group": "F-43m", "property": "magnetocrystalline anisotropy and orbital moments", "method": {"name": "r²SCAN with spin–orbit coupling, by second variation with a local stand-in for r²SCAN's exchange–correlation kernel in the spins' response", "program": "dft", "known_error": "We haven't tested its orbital moments against measurements."}, "notes": ["Orbital moments are means over a site's atoms, within atomic spheres, in second variation, and positive where parallel to the atom's spin.", "The finest k-mesh has 729 points, with 41 empty bands and a smearing of 0.1 eV.", "The remaining notes are on the crystal's structure and ground state.", "r²SCAN puts the magnetic metals Cr, Fe and Co too low in energy beside many of their compounds, so one that has been made can seem unstable, most of all where that element is among its competing phases.", "r²SCAN can give a metal moments that are too large, or that the real one lacks, and can choose the wrong order."], "caution": "The crystal's structure or ground state is in some doubt; see the notes after the results.", "structure": {"cell": {"a": 5.852}, "sites": [["Fe", "4a", 0, 0, 0], ["Ni", "4c", 0.25, 0.25, 0.25], ["Ru", "4d", 0.75, 0.75, 0.75], ["Al", "4b", 0.5, 0.5, 0.5]], "relaxed_in": "r²SCAN", "starting_structure": "a calculated one from the Open Quantum Materials Database"}, "values": {"anisotropy_constant_MJ_per_m3": null, "spin_magnetisation_T": 1.06, "orbital_moments_μB": {"spins along a": {"Fe": 0.047, "Ni": 0.034, "Ru": 0.01}}}, "ground_state": {"method": "r²SCAN", "program": "dft", "energy_above_hull_meV_per_atom": 24, "magnetic_order": "ferromagnetic"}, "notes_on_the_results": {"notes": ["Spin–orbit coupling is added to the collinear state by second variation. In r²SCAN the spin moments within atomic spheres are Fe 3.21, Ni 0.71, Ru 0.77 μB.", "The crystal and its order are cubic, so to second order in the coupling no direction is favoured. The fourth-order constant that is left isn't calculated. In a metal it is usually some hundredths of a MJ/m³, but can be much more where an atom has a large orbital moment.", "The remaining notes are on the crystal's structure and ground state.", "The ground state leaves out spin–orbit coupling, which is strong on Ru, and can change or remove the moments, and with them the order and any gap."]}, "run_times": {"this_property": ["r²SCAN single point with force-theorem magnetic anisotropy (4 atoms, 9×9×9 k-mesh, spin-polarised): 28 s on 4 vCPUs (Intel Xeon)."]}}